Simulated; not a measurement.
{"formula": "Sr3Zn3Si2", "space_group": "Cmcm", "property": "plasma frequency and Fermi velocity", "method": {"name": "r²SCAN", "program": "The DFT code and BoltzTraP2 26.3.1", "known_error": "In our tests on 28 metals, its plasma frequencies missed the measured ones by 13% in the median and were mostly too high, most of all in the magnets Fe and FeSn, at 1.7 and 2.6 times the measured."}, "notes": ["BoltzTraP2 interpolated the bands from 1668 irreducible k-points. The sums over the Fermi surface are at 300 K, without spin–orbit coupling. The plasma frequency is Drude's, unscreened. All electrons are taken to have one mean free path λ, which isn't calculated. Correlations that make electrons heavier are left out."], "structure": {"cell": {"a": 4.263, "b": 11.81, "c": 16.341}, "sites": [["Sr", "4c", 0, 0.0506, 0.25], ["Sr", "8f", 0, 0.349, 0.0901], ["Zn", "4c", 0, 0.7594, 0.25], ["Zn", "8f", 0, 0.0718, 0.0582], ["Si", "8f", 0, 0.3608, 0.6148]], "relaxed_in": "r²SCAN", "starting_structure": "a calculated one from the Alexandria database"}, "values": {"plasma_frequency_eV": 2.15, "rms_fermi_velocity_1e5_m_per_s": 3.28, "resistivity_times_mean_free_path_1e-16_ohm_m2": 37.5, "lowest_plasma_frequency_eV": 1.68, "highest_plasma_frequency_eV": 2.81, "resistivity_times_mean_free_path_along_best_axis_1e-16_ohm_m2": 22.5, "resistivity_times_mean_free_path_along_worst_axis_1e-16_ohm_m2": 59.7}, "ground_state": {"method": "r²SCAN", "program": "dft", "energy_above_hull_meV_per_atom": 56, "magnetic_order": "none"}, "notes_on_the_results": {"notes": ["The plasma frequency is 2.81 eV along a, 1.76 along b and 1.68 along c, with a root mean square of 2.15. On their own k-mesh, these sums have 0.42 states per eV and atom at the Fermi level.", "The resistivity times λ is 22.5 × 10⁻¹⁶ Ω m² along a, 53.2 along b and 59.7 along c, with a harmonic mean of 37.5."]}, "run_times": {"this_property": ["r²SCAN single point with band energies, 9 runs (16 atoms, 120 k-points): from 13 s (bands at 50 k-points) to 91 s (bands at 1,668 k-points) on 16 vCPUs (AMD EPYC), summing to 6.6 min.", "BoltzTraP2, band interpolation and Boltzmann transport, 5 runs (16 atoms, 7 bands): from 3 s (50 irreducible k-points) to 15 s (1,668 irreducible k-points) on 4 vCPUs (AMD EPYC), summing to 29 s.", "Together these used 1.8 vCPU-hours."]}}